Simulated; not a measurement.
{"formula": "RbPaGeO5", "space_group": "C2/c", "property": "relaxed structure and formation energy", "method": {"name": "r²SCAN", "program": "dft", "known_error": "On compounds of Pa to Cm in our tests, with or without rVV10, it missed over 50 measured formation enthalpies by 0.07 to 0.08 eV per atom and 147 volumes by 2.2% on average. Its competing phases and elements may have used any of our builds. Put on one zero, their energies agreed within 0.13 meV per atom in nine of ten, but about one magnetic run in fifty ended in another state."}, "notes": ["A learned potential took the relaxation's first steps, and DFT finished it. No distortion of lower symmetry was looked for, except any that an order of spins or orbitals brings, so the crystal may be unstable against one.", "The values with spin–orbit coupling rest on a further run, with no atom moved. All the others leave it out. With Pa to Cm we haven't tested the coupling's effect on the formation energy against measurement, and it can differ much between functionals and between programs.", "The hull is built from a list of measured and predicted phases of these elements, in the same method. Most of those were relaxed by a learned potential and then loosely by DFT, which in a few left the potential's cell as it was.", "In our tests the cohesive energies of Th to Cm missed by up to 1 eV per atom.", "A label such as O1 counts that element's sites, in the structure's order.", "The formation energy is relative to bcc Rb, tetragonal Pa, diamond Ge and O₂ molecules.", "Our list of phases has no other structure of this formula, so none was compared.", "Few compounds of Pa have been made, so a missing competing phase is likelier than usual.", "Protactinium has no stable isotope, so this crystal is radioactive.", "Where empty 5f levels set the gap, that in r²SCAN can be far narrower than a hybrid functional's, and we haven't tested it against measurement.", "With spin–orbit coupling a gap in r²SCAN is usually too narrow, so it needn't be nearer the real one than the gap without."], "structure": {"cell": {"a": 7.477, "b": 9.88, "c": 8.087, "beta": 115.4}, "sites": [["Rb", "4e", 0, 0.3344, 0.25], ["Pa", "4a", 0, 0, 0], ["Ge", "4e", 0, 0.6886, 0.25], ["O", "4e", 0, 0.0604, 0.25], ["O", "8f", 0.0805, 0.2062, 0.6181], ["O", "8f", 0.1945, 0.4189, 0.8908]], "relaxed_in": "r²SCAN", "before_relaxation": {"source": "a calculated one from the Alexandria database", "space_group": "C2/c", "cell": {"a": 7.577, "b": 9.953, "c": 8.176, "beta": 115.69}, "sites": [["Rb", "4e", 0, 0.3328, 0.25], ["Pa", "4a", 0, 0, 0], ["Ge", "4e", 0, 0.6878, 0.25], ["O", "4e", 0, 0.0577, 0.25], ["O", "8f", 0.0773, 0.2063, 0.616], ["O", "8f", 0.1962, 0.4209, 0.888]]}}, "values": {"formation_energy_eV_per_atom": -2.771, "energy_above_hull_meV_per_atom": 17, "cohesive_energy_eV_per_atom": 5.92, "band_gap_eV": 3.6, "gap_is_direct": true, "least_direct_gap_eV": 3.6, "density_g_per_cm3": 5.77, "volume_Å3_per_atom": 16.86, "magnetic_order": "none", "formation_energy_with_spin_orbit_eV_per_atom": -2.785, "band_gap_with_spin_orbit_eV": 3.28, "least_direct_gap_with_spin_orbit_eV": 3.28, "dimensions_of_bonding": 3, "is_polar": false, "nearest_neighbours_Å": {"Ge–O": 1.77, "Pa–O": 2.11, "Rb–O": 2.71}, "neighbours": {"Rb": "7 O at 2.71 to 3.05 Å", "Pa": "6 O (2 at 2.11 and 4 at 2.22 Å) [PaO₆ octahedron, angles 83 to 97°]", "Ge": "4 O at 1.77 Å [GeO₄ tetrahedron]", "O1": "2 Pa at 2.11 Å (147° apart) and 1 Rb at 2.71 Å", "O2": "1 Ge at 1.77 Å, 1 Pa at 2.22 Å and 2 Rb at 2.88 and 3.05 Å", "O3": "1 Ge at 1.77 Å, 1 Pa at 2.22 Å and 1 Rb at 2.82 Å"}, "shortest_distances_of_other_pairs_Å": {"Rb–Ge": 3.5, "Pa–Ge": 3.68, "Rb–Pa": 3.78}, "lowest_mixture_of_other_formulas": [{"formula": "Rb2Ge4O9", "space_group": "P-3c1", "share_of_atoms": 0.469, "formation_energy_eV_per_atom": -1.915, "structure_is_from": "the Materials Project"}, {"formula": "RbPaO3", "space_group": "Pm-3m", "share_of_atoms": 0.312, "formation_energy_eV_per_atom": -3.357, "structure_is_from": "the Materials Project"}, {"formula": "Pa2O5", "space_group": "R-3m", "share_of_atoms": 0.219, "formation_energy_eV_per_atom": -3.848, "structure_is_from": "our own calculations"}], "energy_above_that_mixture_meV_per_atom": 17}, "notes_on_the_results": {"notes": ["Through its 6 O, Pa shares corners with 2 Pa (Pa–O–Pa 147°) and 4 Ge. Through its 4 O, Ge shares corners with 4 Pa. That count leaves out Rb.", "No moments survive from a start with parallel spins.", "The band gap is direct, at the zone-boundary point k = (0.5, 0.5, 0). The valence bands are as high at the zone-boundary point k = (0, 1, 0), to within 0.01 eV. Here k is in the reciprocal axes of the conventional cell."]}, "run_times": {"relaxation_and_ground_state": ["The learned potential PET-MAD, first guess at the structure, which DFT may not use (16 atoms): 14 s on 4 vCPUs (AMD EPYC).", "r²SCAN single point, 2 runs (16 atoms): 11 s (24 k-points) and 25 s (36 k-points, spin-polarised) on 4 vCPUs (Intel Xeon).", "r²SCAN single point (16 atoms, 180 k-points): 11 s on 16 vCPUs (Intel Xeon).", "r²SCAN relaxation (16 atoms, 36 k-points, 7 steps): 7 s on 16 vCPUs (AMD EPYC).", "r²SCAN single point with band energies, 2 runs (16 atoms, 36 k-points): 8 s (bands at 52 k-points) and 10 s (bands at 106 k-points) on 16 vCPUs.", "r²SCAN+SOC single point with band energies, 2 runs (16 atoms, 24 k-points): 16 s (with a search for the band edges over many further k-points) and 21 s (bands at 11 k-points) on 16 vCPUs (Intel Xeon).", "Together these used 23 vCPU-minutes."]}}